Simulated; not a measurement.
{"formula": "CdZnS2", "space_group": "Pmc2_1", "property": "point defect", "of": {"defect": "In on Cd's site"}, "method": {"name": "HSE06 supercell at one k-point, with the atoms held where r²SCAN left them after a search in PBEsol, and corrected for its size", "program": "VASP 6.6.1, with our DFT code for the band gap and the permittivities, and pydefect 0.10.1 for the correction", "known_error": "Twenty donors' levels were 0.13 eV from measured ones on average, but the eight deeper than 0.1 eV were 0.3 off and the worst 1.2."}, "notes": ["Charges from +1 to −1 were calculated, in a supercell of 48 atoms whose images lie 9.5 Å apart. There, at one mean-value k-point, away from Γ, VASP relaxed eleven defect structures with PBEsol, and then, with r²SCAN, the best at each charge that the defect held. A relaxation stops, often at its first step in the second functional, once it is predicted to gain under 4 meV more in the first or 8 meV in the second, and that gain is counted. One that runs out of steps may have up to 50 meV left. The size correction (after Kumagai and Oba) uses a static permittivity of 8.6 to 9.1 by axis.", "Only the nearest neighbours are listed, so longer bonds may be left out.", "The remaining notes are on the crystal's structure and ground state.", "The gap in r²SCAN is typically 20 to 30% too narrow, by our tests."], "caution": "Some of these results are doubtful; see the notes after them.", "structure": {"cell": {"a": 3.951, "b": 6.937, "c": 6.516}, "sites": [["Cd", "2a", 0, 0.1718, 0], ["Zn", "2b", 0.5, 0.338, 0.4961], ["S", "2a", 0, 0.1803, 0.3903], ["S", "2b", 0.5, 0.3533, 0.8548]], "relaxed_in": "r²SCAN", "starting_structure": "a calculated one from the Alexandria database"}, "values": {"host_band_gap_eV": 2.62, "stable_charges": [1, 0], "further_charges_may_be_stable": true, "transition_levels": [{"charges": "+1/0", "above_valence_band_eV": 2.58, "below_conduction_band_eV": 0.03, "kind": "shallow donor"}]}, "ground_state": {"method": "r²SCAN", "program": "our DFT code", "energy_above_hull_meV_per_atom": 13, "magnetic_order": "none"}, "notes_on_the_results": {"notes": ["VASP then ran HSE06 on four of the defect's structures and on the perfect cell, with the atoms held. Those are the states that were stable in r²SCAN or might become so, and the hybrid hasn't tested any other charge. The valence-band top is the perfect cell's highest level, moved by r²SCAN's step from its k-point to the true top, and the gap of 2.6 eV is HSE06's by our DFT code.", "As the Fermi level rises through the gap, the defect's charge goes from +1 to 0. (+1/0) is shallow: no deeper state of its electron was found, and a hydrogen-like model with a calculated band mass of 0.19 free-electron masses binds it by roughly 0.033 eV. No negative state was found to be stable in the gap (but no starting structure put a second electron into the first one's distortion).", "Counting from the valence-band top, the study from r²SCAN's energies, in the same gap, has (+1/0) at 2.43 eV. That study's energy at a charge of 0 isn't plain r²SCAN's, whose self-interaction tends to spread a carrier. The trapped electron's energy is taken from its orbital, as calculated in the same structure without that carrier. Not all of that study's levels are settled.", "At a charge of +1, it has 4 S at 2.49 Å, where Cd had 4 S at 2.54 Å.", "A shallow level's depth isn't the hybrid's own, since the model takes its mass and permittivity from the study in r²SCAN. HSE06 often makes so wide a gap too narrow, by a few tenths of an eV or, in the widest, by over 2 eV, so levels may lie further from one edge or both than is given, and one just inside the true gap may be missed.", "Another form of this crystal is 5 meV per atom lower, so this one may be unstable to a distortion that this supercell can't hold."]}, "run_times": {"this_property": ["Our DFT code, r²SCAN single point (8 atoms, 54 k-points): 10 s on 4 vCPUs (AMD EPYC).", "Our DFT code, HSE06 single point (8 atoms, 54 k-points): 39 s on 16 vCPUs (AMD EPYC).", "Our DFT code, r²SCAN single point with band energies (8 atoms, 108 k-points, bands at 4 k-points): 12 s on 4 vCPUs (AMD EPYC).", "Our DFT code, r²SCAN DFPT Γ-point phonons, permittivity and Born charges with their ground state (8 atoms, 90 k-points, further k-points of its own for the field's response): 36 s on 16 vCPUs (AMD EPYC).", "pydefect, finite-size charge corrections, 18 runs: 2 to 4 s each on 4 vCPUs (Intel Xeon), summing to 41 s.", "Its runs, timed or not, include those on the perfect crystal, and the semilocal search for the defect's structures."]}}